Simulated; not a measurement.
{"series": "A free film of wurtzite (P6₃mc) AlN with (0001) faces, in a 2×2 cell, at its crystal's own lattice, with 3 × (F⁻ added on the polarisation's positive face and H⁺ added on its negative one) in the cell", "what_changes": "the thickness", "about": "These values are gathered from the members' own records, and the series may have further members that aren't given here. A pair of members is compared in the methods that have both. The methods disagree on it if two put it in opposite orders, each by more than any stated margin, and it's otherwise too close to tell if one is within that margin. Signs are counted likewise. A percentage is null where the mean size is within the margin. Agreement between methods doesn't show that they're right.", "quantities": [{"quantity": "the mean surface energy of its two faces, against free HF at 0 K, in J/m²", "methods_and_checks": ["Single points, in VASP unless another code is named, on r²SCAN+rVV10 structures that the learned potential PET-MAD searched, at 0 K with static nuclei. One-shot HSE06 is HSE06's energy and levels on r²SCAN+rVV10's orbitals, without self-consistency. It hasn't been checked against measurements. A search with twice the effort, from another seed, found a lower form, by over 0.02 J/m², in 3 of 34 films with an ending or moved ions that keep their phase. The largest gain was 0.09 J/m², or 8% of their mean surface energy. The records give the forms so found, but a film with no such start may have missed as much."], "members": [{"member": "2 layers", "note": "Its polar shift is only rough, and can be off by up to 40% of the crystal's. It's taken from its middle cations' bonded anions alone, as the film is too thin or too rearranged for their whole cages.", "r²SCAN+rVV10": -0.061, "r²SCAN": -0.186, "PBEsol": -0.083, "LDA": -0.139, "one-shot HSE06": -0.123, "HSE06": -0.127}, {"member": "3 layers", "r²SCAN+rVV10": -0.003, "r²SCAN": -0.132, "PBEsol": -0.053, "LDA": -0.12, "one-shot HSE06": -0.066, "HSE06": -0.07}, {"member": "4 layers", "r²SCAN+rVV10": 0.015, "r²SCAN": -0.118, "PBEsol": -0.039, "LDA": -0.103, "one-shot HSE06": -0.051, "HSE06": -0.055}, {"member": "6 layers", "note": "The bare film that its change counts from is only metastable, 0.69 J/m² over one that has left the phase, in r²SCAN+rVV10.", "r²SCAN+rVV10": 0.033, "r²SCAN": -0.104, "PBEsol": -0.027, "LDA": -0.086, "one-shot HSE06": -0.037, "HSE06": -0.042}, {"member": "10 layers", "r²SCAN+rVV10": 0.058, "r²SCAN": -0.081, "PBEsol": -0.006, "LDA": -0.061, "one-shot HSE06": -0.015}], "agreement": {"margin": 0.02, "all methods": {"on_each_member's_sign": {"agree": 1, "disagree": 2, "too_close_to_tell": 2}, "on_each_pair's_order": {"agree": 7, "disagree": 0, "too_close_to_tell": 3}}, "r²SCAN against r²SCAN+rVV10": {"on_each_member's_sign": {"agree": 1, "disagree": 2, "too_close_to_tell": 2}, "on_each_pair's_order": {"agree": 8, "disagree": 0, "too_close_to_tell": 2}, "mean_difference": -0.133, "mean_absolute_difference_as_percent_of_the_mean_size": 390.0, "mean_absolute_difference_in_changes_between_members_as_percent_of_their_mean_size": 13.1}, "PBEsol against r²SCAN+rVV10": {"on_each_member's_sign": {"agree": 1, "disagree": 1, "too_close_to_tell": 3}, "on_each_pair's_order": {"agree": 8, "disagree": 0, "too_close_to_tell": 2}, "mean_difference": -0.05, "mean_absolute_difference_as_percent_of_the_mean_size": 147.1, "mean_absolute_difference_in_changes_between_members_as_percent_of_their_mean_size": 34.3}, "LDA against r²SCAN+rVV10": {"on_each_member's_sign": {"agree": 1, "disagree": 2, "too_close_to_tell": 2}, "on_each_pair's_order": {"agree": 7, "disagree": 0, "too_close_to_tell": 3}, "mean_difference": -0.11, "mean_absolute_difference_as_percent_of_the_mean_size": 324.1, "mean_absolute_difference_in_changes_between_members_as_percent_of_their_mean_size": 30.7}, "one-shot HSE06 against r²SCAN+rVV10": {"on_each_member's_sign": {"agree": 1, "disagree": 1, "too_close_to_tell": 3}, "on_each_pair's_order": {"agree": 8, "disagree": 0, "too_close_to_tell": 2}, "mean_difference": -0.0668, "mean_absolute_difference_as_percent_of_the_mean_size": 196.5, "mean_absolute_difference_in_changes_between_members_as_percent_of_their_mean_size": 10.6}, "HSE06 against r²SCAN+rVV10": {"on_each_member's_sign": {"agree": 1, "disagree": 1, "too_close_to_tell": 2}, "on_each_pair's_order": {"agree": 4, "disagree": 0, "too_close_to_tell": 2}, "mean_difference": -0.0695, "mean_absolute_difference_as_percent_of_the_mean_size": 248.2, "mean_absolute_difference_in_changes_between_members_as_percent_of_their_mean_size": 10.0}}}, {"quantity": "the film's energy over the compound's usual crystal, against free HF at 0 K, in meV per cation", "methods_and_checks": ["Single points, in VASP unless another code is named, on r²SCAN+rVV10 structures that the learned potential PET-MAD searched, at 0 K with static nuclei. One-shot HSE06 is HSE06's energy and levels on r²SCAN+rVV10's orbitals, without self-consistency. It hasn't been checked against measurements. A search with twice the effort, from another seed, found a lower form, by over 0.02 J/m², in 3 of 34 films with an ending or moved ions that keep their phase. The largest gain was 0.09 J/m², or 8% of their mean surface energy. The records give the forms so found, but a film with no such start may have missed as much."], "members": [{"member": "2 layers", "note": "Its polar shift is only rough, and can be off by up to 40% of the crystal's. It's taken from its middle cations' bonded anions alone, as the film is too thin or too rearranged for their whole cages.", "r²SCAN+rVV10": -31.8, "r²SCAN": -96.7, "PBEsol": -42.9, "LDA": -72.3, "one-shot HSE06": -64.0, "HSE06": -66.2}, {"member": "3 layers", "r²SCAN+rVV10": -1.2, "r²SCAN": -45.9, "PBEsol": -18.4, "LDA": -41.5, "one-shot HSE06": -22.8, "HSE06": -24.3}, {"member": "4 layers", "r²SCAN+rVV10": 4.0, "r²SCAN": -30.7, "PBEsol": -10.3, "LDA": -26.9, "one-shot HSE06": -13.2, "HSE06": -14.4}, {"member": "6 layers", "note": "The bare film that its change counts from is only metastable, 0.69 J/m² over one that has left the phase, in r²SCAN+rVV10.", "r²SCAN+rVV10": 5.7, "r²SCAN": -18.0, "PBEsol": -4.7, "LDA": -15.0, "one-shot HSE06": -6.5, "HSE06": -7.2}, {"member": "10 layers", "r²SCAN+rVV10": 6.0, "r²SCAN": -8.4, "PBEsol": -0.6, "LDA": -6.3, "one-shot HSE06": -1.5}], "agreement": {"margin": 3.0, "all methods": {"on_each_member's_sign": {"agree": 1, "disagree": 3, "too_close_to_tell": 1}, "on_each_pair's_order": {"agree": 7, "disagree": 0, "too_close_to_tell": 3}}, "r²SCAN against r²SCAN+rVV10": {"on_each_member's_sign": {"agree": 1, "disagree": 3, "too_close_to_tell": 1}, "on_each_pair's_order": {"agree": 7, "disagree": 0, "too_close_to_tell": 3}, "mean_difference": -36.5, "mean_absolute_difference_as_percent_of_the_mean_size": 374.5, "mean_absolute_difference_in_changes_between_members_as_percent_of_their_mean_size": 147.9}, "PBEsol against r²SCAN+rVV10": {"on_each_member's_sign": {"agree": 1, "disagree": 2, "too_close_to_tell": 2}, "on_each_pair's_order": {"agree": 7, "disagree": 0, "too_close_to_tell": 3}, "mean_difference": -11.9, "mean_absolute_difference_as_percent_of_the_mean_size": 122.4, "mean_absolute_difference_in_changes_between_members_as_percent_of_their_mean_size": 30.4}, "LDA against r²SCAN+rVV10": {"on_each_member's_sign": {"agree": 1, "disagree": 3, "too_close_to_tell": 1}, "on_each_pair's_order": {"agree": 7, "disagree": 0, "too_close_to_tell": 3}, "mean_difference": -28.9, "mean_absolute_difference_as_percent_of_the_mean_size": 297.1, "mean_absolute_difference_in_changes_between_members_as_percent_of_their_mean_size": 92.1}, "one-shot HSE06 against r²SCAN+rVV10": {"on_each_member's_sign": {"agree": 1, "disagree": 2, "too_close_to_tell": 2}, "on_each_pair's_order": {"agree": 7, "disagree": 0, "too_close_to_tell": 3}, "mean_difference": -18.1, "mean_absolute_difference_as_percent_of_the_mean_size": 186.2, "mean_absolute_difference_in_changes_between_members_as_percent_of_their_mean_size": 71.3}, "HSE06 against r²SCAN+rVV10": {"on_each_member's_sign": {"agree": 1, "disagree": 2, "too_close_to_tell": 1}, "on_each_pair's_order": {"agree": 5, "disagree": 0, "too_close_to_tell": 1}, "mean_difference": -22.2, "mean_absolute_difference_as_percent_of_the_mean_size": 208.0, "mean_absolute_difference_in_changes_between_members_as_percent_of_their_mean_size": 58.8}}}, {"quantity": "the film's gap, in eV", "methods_and_checks": ["Single points, in VASP unless another code is named, on r²SCAN+rVV10 structures that the learned potential PET-MAD searched, at 0 K with static nuclei. One-shot HSE06 is HSE06's energy and levels on r²SCAN+rVV10's orbitals, without self-consistency. The crystals' ionisation energies in HSE06, one-shot or self-consistent, against 9 from photoemission on oxides and GaN: 7% off on average (our mark is 10%), and 3 are too large in size; the changes between them are 71% off (mark 50%), and 24 of 27 go the right way. This missed our marks. A search with twice the effort, from another seed, found a lower form, by over 0.02 J/m², in 3 of 34 films with an ending or moved ions that keep their phase. The largest gain was 0.09 J/m², or 8% of their mean surface energy. The records give the forms so found, but a film with no such start may have missed as much. With hydrogen on the faces, the levels depend on which of several nearly tied arrangements is lowest. In 33 of our first 94 watered films with several forms, those within 0.1 eV of each other differed by over 0.5 eV in the vacuum's step, and by up to 1.9 eV, or 30% of an ionisation energy. One-shot gaps are wider than self-consistent ones by 10% in TiO2, 32% in CeO2, and within 5% of them in our other compounds that had both."], "members": [{"member": "2 layers", "note": "Its polar shift is only rough, and can be off by up to 40% of the crystal's. It's taken from its middle cations' bonded anions alone, as the film is too thin or too rearranged for their whole cages.", "r²SCAN+rVV10": 3.32, "one-shot HSE06": 3.91, "HSE06": 3.81}, {"member": "3 layers", "r²SCAN+rVV10": 3.53, "one-shot HSE06": 4.09, "HSE06": 4.01}, {"member": "4 layers", "r²SCAN+rVV10": 3.57, "one-shot HSE06": 4.13, "HSE06": 4.05}, {"member": "6 layers", "note": "The bare film that its change counts from is only metastable, 0.69 J/m² over one that has left the phase, in r²SCAN+rVV10.", "r²SCAN+rVV10": 3.12, "one-shot HSE06": 3.73, "HSE06": 3.65}, {"member": "10 layers", "r²SCAN+rVV10": 2.0, "one-shot HSE06": 2.6}], "agreement": {"margin": 0.05, "all methods": {"on_each_member's_sign": {"agree": 5, "disagree": 0}, "on_each_pair's_order": {"agree": 9, "disagree": 0, "too_close_to_tell": 1}}, "one-shot HSE06 against r²SCAN+rVV10": {"on_each_member's_sign": {"agree": 5, "disagree": 0}, "on_each_pair's_order": {"agree": 9, "disagree": 0, "too_close_to_tell": 1}, "mean_difference": 0.584, "mean_absolute_difference_as_percent_of_the_mean_size": 18.8, "mean_absolute_difference_in_changes_between_members_as_percent_of_their_mean_size": 3.9}, "HSE06 against r²SCAN+rVV10": {"on_each_member's_sign": {"agree": 4, "disagree": 0}, "on_each_pair's_order": {"agree": 5, "disagree": 0, "too_close_to_tell": 1}, "mean_difference": 0.495, "mean_absolute_difference_as_percent_of_the_mean_size": 14.6, "mean_absolute_difference_in_changes_between_members_as_percent_of_their_mean_size": 10.3}}}, {"quantity": "the crystal's ionisation energy through the film's faces, as their mean, in eV", "methods_and_checks": ["Single points, in VASP unless another code is named, on r²SCAN+rVV10 structures that the learned potential PET-MAD searched, at 0 K with static nuclei. One-shot HSE06 is HSE06's energy and levels on r²SCAN+rVV10's orbitals, without self-consistency. The crystals' ionisation energies in HSE06, one-shot or self-consistent, against 9 from photoemission on oxides and GaN: 7% off on average (our mark is 10%), and 3 are too large in size; the changes between them are 71% off (mark 50%), and 24 of 27 go the right way. This missed our marks. A search with twice the effort, from another seed, found a lower form, by over 0.02 J/m², in 3 of 34 films with an ending or moved ions that keep their phase. The largest gain was 0.09 J/m², or 8% of their mean surface energy. The records give the forms so found, but a film with no such start may have missed as much. With hydrogen on the faces, the levels depend on which of several nearly tied arrangements is lowest. In 33 of our first 94 watered films with several forms, those within 0.1 eV of each other differed by over 0.5 eV in the vacuum's step, and by up to 1.9 eV, or 30% of an ionisation energy. One-shot gaps are wider than self-consistent ones by 10% in TiO2, 32% in CeO2, and within 5% of them in our other compounds that had both."], "members": [{"member": "2 layers", "note": "Its polar shift is only rough, and can be off by up to 40% of the crystal's. It's taken from its middle cations' bonded anions alone, as the film is too thin or too rearranged for their whole cages.", "r²SCAN+rVV10": 7.49, "one-shot HSE06": 8.06, "HSE06": 8.07}, {"member": "3 layers", "r²SCAN+rVV10": 6.91, "one-shot HSE06": 7.48, "HSE06": 7.46}, {"member": "4 layers", "r²SCAN+rVV10": 6.94, "one-shot HSE06": 7.5, "HSE06": 7.48}, {"member": "6 layers", "note": "The bare film that its change counts from is only metastable, 0.69 J/m² over one that has left the phase, in r²SCAN+rVV10.", "r²SCAN+rVV10": 6.95, "one-shot HSE06": 7.51, "HSE06": 7.49}, {"member": "10 layers", "r²SCAN+rVV10": 6.95, "one-shot HSE06": 7.51}], "agreement": {"margin": 0.05, "all methods": {"on_each_member's_sign": {"agree": 5, "disagree": 0}, "on_each_pair's_order": {"agree": 4, "disagree": 0, "too_close_to_tell": 6}}, "one-shot HSE06 against r²SCAN+rVV10": {"on_each_member's_sign": {"agree": 5, "disagree": 0}, "on_each_pair's_order": {"agree": 4, "disagree": 0, "too_close_to_tell": 6}, "mean_difference": 0.564, "mean_absolute_difference_as_percent_of_the_mean_size": 8.0, "mean_absolute_difference_in_changes_between_members_as_percent_of_their_mean_size": 2.6}, "HSE06 against r²SCAN+rVV10": {"on_each_member's_sign": {"agree": 4, "disagree": 0}, "on_each_pair's_order": {"agree": 3, "disagree": 0, "too_close_to_tell": 3}, "mean_difference": 0.552, "mean_absolute_difference_as_percent_of_the_mean_size": 7.8, "mean_absolute_difference_in_changes_between_members_as_percent_of_their_mean_size": 7.4}}}, {"quantity": "the mean surface stress, in N/m", "methods_and_checks": ["Single points, in VASP unless another code is named, on r²SCAN+rVV10 structures that the learned potential PET-MAD searched, at 0 K with static nuclei. One-shot HSE06 is HSE06's energy and levels on r²SCAN+rVV10's orbitals, without self-consistency. It hasn't been checked against measurements. A search with twice the effort, from another seed, found a lower form, by over 0.02 J/m², in 3 of 34 films with an ending or moved ions that keep their phase. The largest gain was 0.09 J/m², or 8% of their mean surface energy. The records give the forms so found, but a film with no such start may have missed as much."], "members": [{"member": "2 layers", "note": "Its polar shift is only rough, and can be off by up to 40% of the crystal's. It's taken from its middle cations' bonded anions alone, as the film is too thin or too rearranged for their whole cages.", "r²SCAN+rVV10": -0.42}, {"member": "3 layers", "r²SCAN+rVV10": 0.69}, {"member": "4 layers", "r²SCAN+rVV10": 0.86}, {"member": "6 layers", "note": "The bare film that its change counts from is only metastable, 0.69 J/m² over one that has left the phase, in r²SCAN+rVV10.", "r²SCAN+rVV10": 1.15}, {"member": "10 layers", "r²SCAN+rVV10": 1.63}]}, {"quantity": "the vacuum's level beside the polarisation's negative face, over that beside its positive one, in eV", "methods_and_checks": ["Single points, in VASP unless another code is named, on r²SCAN+rVV10 structures that the learned potential PET-MAD searched, at 0 K with static nuclei. One-shot HSE06 is HSE06's energy and levels on r²SCAN+rVV10's orbitals, without self-consistency. It hasn't been checked against measurements. A search with twice the effort, from another seed, found a lower form, by over 0.02 J/m², in 3 of 34 films with an ending or moved ions that keep their phase. The largest gain was 0.09 J/m², or 8% of their mean surface energy. The records give the forms so found, but a film with no such start may have missed as much. With hydrogen on the faces, the levels depend on which of several nearly tied arrangements is lowest. In 33 of our first 94 watered films with several forms, those within 0.1 eV of each other differed by over 0.5 eV in the vacuum's step, and by up to 1.9 eV, or 30% of an ionisation energy."], "members": [{"member": "2 layers", "note": "Its polar shift is only rough, and can be off by up to 40% of the crystal's. It's taken from its middle cations' bonded anions alone, as the film is too thin or too rearranged for their whole cages.", "r²SCAN+rVV10": -6.97, "r²SCAN": -7.0, "PBEsol": -6.72, "LDA": -6.79}, {"member": "3 layers", "r²SCAN+rVV10": -4.65, "r²SCAN": -4.67, "PBEsol": -4.57, "LDA": -4.63}, {"member": "4 layers", "r²SCAN+rVV10": -4.86, "r²SCAN": -4.88, "PBEsol": -4.77, "LDA": -4.83}, {"member": "6 layers", "note": "The bare film that its change counts from is only metastable, 0.69 J/m² over one that has left the phase, in r²SCAN+rVV10.", "r²SCAN+rVV10": -5.37, "r²SCAN": -5.39, "PBEsol": -5.26, "LDA": -5.31}, {"member": "10 layers", "r²SCAN+rVV10": -6.5, "r²SCAN": -6.52, "PBEsol": -6.34, "LDA": -6.38}], "agreement": {"margin": 0.05, "all methods": {"on_each_member's_sign": {"agree": 5, "disagree": 0}, "on_each_pair's_order": {"agree": 10, "disagree": 0}}, "r²SCAN against r²SCAN+rVV10": {"on_each_member's_sign": {"agree": 5, "disagree": 0}, "on_each_pair's_order": {"agree": 10, "disagree": 0}, "mean_difference": -0.022, "mean_absolute_difference_as_percent_of_the_mean_size": 0.4, "mean_absolute_difference_in_changes_between_members_as_percent_of_their_mean_size": 0.3}, "PBEsol against r²SCAN+rVV10": {"on_each_member's_sign": {"agree": 5, "disagree": 0}, "on_each_pair's_order": {"agree": 10, "disagree": 0}, "mean_difference": 0.138, "mean_absolute_difference_as_percent_of_the_mean_size": 2.4, "mean_absolute_difference_in_changes_between_members_as_percent_of_their_mean_size": 6.5}, "LDA against r²SCAN+rVV10": {"on_each_member's_sign": {"agree": 5, "disagree": 0}, "on_each_pair's_order": {"agree": 10, "disagree": 0}, "mean_difference": 0.082, "mean_absolute_difference_as_percent_of_the_mean_size": 1.4, "mean_absolute_difference_in_changes_between_members_as_percent_of_their_mean_size": 6.5}}}, {"quantity": "the polar shift in the film's middle, as a percentage of the crystal's", "methods_and_checks": ["Single points, in VASP unless another code is named, on r²SCAN+rVV10 structures that the learned potential PET-MAD searched, at 0 K with static nuclei. One-shot HSE06 is HSE06's energy and levels on r²SCAN+rVV10's orbitals, without self-consistency. It hasn't been checked against measurements. A search with twice the effort, from another seed, found a lower form, by over 0.02 J/m², in 3 of 34 films with an ending or moved ions that keep their phase. The largest gain was 0.09 J/m², or 8% of their mean surface energy. The records give the forms so found, but a film with no such start may have missed as much. With hydrogen on the faces, the levels depend on which of several nearly tied arrangements is lowest. In 33 of our first 94 watered films with several forms, those within 0.1 eV of each other differed by over 0.5 eV in the vacuum's step, and by up to 1.9 eV, or 30% of an ionisation energy."], "members": [{"member": "2 layers", "note": "Its polar shift is only rough, and can be off by up to 40% of the crystal's. It's taken from its middle cations' bonded anions alone, as the film is too thin or too rearranged for their whole cages."}, {"member": "3 layers", "r²SCAN+rVV10": 103.0}, {"member": "4 layers", "r²SCAN+rVV10": 104.0}, {"member": "6 layers", "note": "The bare film that its change counts from is only metastable, 0.69 J/m² over one that has left the phase, in r²SCAN+rVV10.", "r²SCAN+rVV10": 105.0}, {"member": "10 layers", "r²SCAN+rVV10": 105.0}]}, {"quantity": "the energy of the change from the bare film, against free HF at 0 K, in eV for each pair of charges", "methods_and_checks": ["Single points, in VASP unless another code is named, on r²SCAN+rVV10 structures that the learned potential PET-MAD searched, at 0 K with static nuclei. One-shot HSE06 is HSE06's energy and levels on r²SCAN+rVV10's orbitals, without self-consistency. It hasn't been checked against measurements. A search with twice the effort, from another seed, found a lower form, by over 0.02 J/m², in 3 of 34 films with an ending or moved ions that keep their phase. The largest gain was 0.09 J/m², or 8% of their mean surface energy. The records give the forms so found, but a film with no such start may have missed as much."], "members": [{"member": "6 layers", "note": "The bare film that its change counts from is only metastable, 0.69 J/m² over one that has left the phase, in r²SCAN+rVV10.", "r²SCAN+rVV10": -5.505, "r²SCAN": -5.457, "PBEsol": -5.046, "LDA": -5.265}, {"member": "10 layers", "r²SCAN+rVV10": -5.675, "r²SCAN": -5.628, "PBEsol": -5.195, "LDA": -5.429}], "agreement": {"margin": 0.03, "all methods": {"on_each_member's_sign": {"agree": 2, "disagree": 0}, "on_each_pair's_order": {"agree": 1, "disagree": 0}}, "r²SCAN against r²SCAN+rVV10": {"on_each_member's_sign": {"agree": 2, "disagree": 0}, "on_each_pair's_order": {"agree": 1, "disagree": 0}, "mean_difference": 0.0475, "mean_absolute_difference_as_percent_of_the_mean_size": 0.8, "mean_absolute_difference_in_changes_between_members_as_percent_of_their_mean_size": 0.6}, "PBEsol against r²SCAN+rVV10": {"on_each_member's_sign": {"agree": 2, "disagree": 0}, "on_each_pair's_order": {"agree": 1, "disagree": 0}, "mean_difference": 0.469, "mean_absolute_difference_as_percent_of_the_mean_size": 8.4, "mean_absolute_difference_in_changes_between_members_as_percent_of_their_mean_size": 12.4}, "LDA against r²SCAN+rVV10": {"on_each_member's_sign": {"agree": 2, "disagree": 0}, "on_each_pair's_order": {"agree": 1, "disagree": 0}, "mean_difference": 0.243, "mean_absolute_difference_as_percent_of_the_mean_size": 4.3, "mean_absolute_difference_in_changes_between_members_as_percent_of_their_mean_size": 3.5}}}]}